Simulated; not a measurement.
{"series": "the step X–Y + HF → X–F + H–Y (X and Y are the bond's own atoms), at the bonds of one interface in a stack of amorphous HfO₂ on amorphous SiO₂, at interface 1, amorphous HfO₂ under amorphous SiO₂", "what_changes": "the bond", "about": "These values are gathered from the members' own records, and the series may have further members that aren't given here. A pair of members is compared in the methods that have both. The methods disagree on it if two put it in opposite orders, each by more than any stated margin, and it's otherwise too close to tell if one is within that margin. Signs are counted likewise. A percentage is null where the mean size is within the margin. Agreement between methods doesn't show that they're right.", "quantities": [{"quantity": "the barrier from the start, in eV", "methods_and_checks": ["Plane-wave PAW DFT, with waves that fade out about a cutoff of 510 eV and end at 561, the one k-point (¼, ¼, ¼) and 0.01 eV of Gaussian smearing. A learned potential proposed each route, and r²SCAN and HSE06 each relaxed its ends and its elastic band, unless a member's note says otherwise. The other hybrids are single points on HSE06's path, and the other functionals on r²SCAN's. Each member has its own lowest route, so the partner atoms can differ, as well as what the series changes. A route has a start and an end. Each is this route's own local minimum, with the reactants or the products side by side, and their lowest form can lie well under it. Against 10 measured activation energies of H₂'s reaction with dangling bonds and of the H's loss, with zero-point terms, HSE06 was 0.35 eV off on average (16% of their size). That missed our marks, but beat predicting no change between like cases. The others' mean misses were: HISS 0.36 eV (17%), r²SCAN 0.39 eV (18%). At the Si and Ge of a channel, its barriers counted from H₂ in the gas were on average 0.33 eV too low (21%), and its energies to free an H atom 0.48 eV too high (18%). Some of the measured barriers count from H₂ dissolved in the oxide, which could move that first error by 0.1 eV (6%) either way. Those are all in Si, SiGe, SiC or SiO₂, and no other material's, passivant's or step's energy was checked."], "members": [{"member": "one of the stack's own Hf–O bonds, at Hf6–O191, 2.1 Å into the amorphous HfO₂ from interface 1, amorphous HfO₂ under amorphous SiO₂", "note": "In HSE06 the end lies under 0.03 eV below the top, and so is hardly a minimum. The two paths differ in whether Hf6–O191 changes, so some of the functionals' spread may come from that.", "HSE06": 1.17, "HISS": 1.15, "r²SCAN": 1.13, "r²SCAN+rVV10": 1.12, "RPBE": 1.23}, {"member": "one of the stack's own Si–O bonds, at Si134–O83, 1.3 Å into the amorphous SiO₂ from interface 1, amorphous HfO₂ under amorphous SiO₂", "note": "In HSE06 and r²SCAN the program warned that an end may lie above its minimum, which would make the barrier from it too low. In HSE06 the path from the end has to climb at least 1.37 eV out of a well past the top, which is more than its barrier. So no rate is given that way. In HSE06 the path passes a well of at least 1.37 eV, so it is more than one step, and only one of its tops was climbed. In HSE06 the path dips at least 0.48 eV under its start on that side of the top, so the barrier from that dip is higher. In r²SCAN the path from the end has to climb at least 1.32 eV out of a well past the top, which is more than its barrier. So no rate is given that way. In r²SCAN the path passes a well of at least 1.32 eV, so it is more than one step, and only one of its tops was climbed. In r²SCAN the path dips at least 0.35 eV under its start on that side of the top, so the barrier from that dip is higher.", "HSE06": 1.33, "HISS": 1.34, "r²SCAN": 1.3, "r²SCAN+rVV10": 1.29, "RPBE": 1.57}], "agreement": {"margin": 0.05, "all methods": {"on_each_member's_sign": {"agree": 2, "disagree": 0}, "on_each_pair's_order": {"agree": 1, "disagree": 0}}, "HISS against HSE06": {"on_each_member's_sign": {"agree": 2, "disagree": 0}, "on_each_pair's_order": {"agree": 1, "disagree": 0}, "mean_difference": -0.005, "mean_absolute_difference_as_percent_of_the_mean_size": 1.2, "mean_absolute_difference_in_changes_between_members_as_percent_of_their_mean_size": 18.8}, "r²SCAN against HSE06": {"on_each_member's_sign": {"agree": 2, "disagree": 0}, "on_each_pair's_order": {"agree": 1, "disagree": 0}, "mean_difference": -0.035, "mean_absolute_difference_as_percent_of_the_mean_size": 2.8, "mean_absolute_difference_in_changes_between_members_as_percent_of_their_mean_size": 6.2}, "r²SCAN+rVV10 against HSE06": {"on_each_member's_sign": {"agree": 2, "disagree": 0}, "on_each_pair's_order": {"agree": 1, "disagree": 0}, "mean_difference": -0.045, "mean_absolute_difference_as_percent_of_the_mean_size": 3.6, "mean_absolute_difference_in_changes_between_members_as_percent_of_their_mean_size": 6.2}, "RPBE against HSE06": {"on_each_member's_sign": {"agree": 2, "disagree": 0}, "on_each_pair's_order": {"agree": 1, "disagree": 0}, "mean_difference": 0.15, "mean_absolute_difference_as_percent_of_the_mean_size": 12.0, "mean_absolute_difference_in_changes_between_members_as_percent_of_their_mean_size": 112.5}}}, {"quantity": "the reverse barrier, in eV", "methods_and_checks": ["Plane-wave PAW DFT, with waves that fade out about a cutoff of 510 eV and end at 561, the one k-point (¼, ¼, ¼) and 0.01 eV of Gaussian smearing. A learned potential proposed each route, and r²SCAN and HSE06 each relaxed its ends and its elastic band, unless a member's note says otherwise. The other hybrids are single points on HSE06's path, and the other functionals on r²SCAN's. Each member has its own lowest route, so the partner atoms can differ, as well as what the series changes. A route has a start and an end. Each is this route's own local minimum, with the reactants or the products side by side, and their lowest form can lie well under it. Against 10 measured activation energies of H₂'s reaction with dangling bonds and of the H's loss, with zero-point terms, HSE06 was 0.35 eV off on average (16% of their size). That missed our marks, but beat predicting no change between like cases. The others' mean misses were: HISS 0.36 eV (17%), r²SCAN 0.39 eV (18%). At the Si and Ge of a channel, its barriers counted from H₂ in the gas were on average 0.33 eV too low (21%), and its energies to free an H atom 0.48 eV too high (18%). Some of the measured barriers count from H₂ dissolved in the oxide, which could move that first error by 0.1 eV (6%) either way. Those are all in Si, SiGe, SiC or SiO₂, and no other material's, passivant's or step's energy was checked."], "members": [{"member": "one of the stack's own Hf–O bonds, at Hf6–O191, 2.1 Å into the amorphous HfO₂ from interface 1, amorphous HfO₂ under amorphous SiO₂", "note": "In HSE06 the end lies under 0.03 eV below the top, and so is hardly a minimum. The two paths differ in whether Hf6–O191 changes, so some of the functionals' spread may come from that.", "HSE06": 0.02, "HISS": 0.03, "r²SCAN": 0.04, "r²SCAN+rVV10": 0.06, "RPBE": 0.01}, {"member": "one of the stack's own Si–O bonds, at Si134–O83, 1.3 Å into the amorphous SiO₂ from interface 1, amorphous HfO₂ under amorphous SiO₂", "note": "In HSE06 and r²SCAN the program warned that an end may lie above its minimum, which would make the barrier from it too low. In HSE06 the path from the end has to climb at least 1.37 eV out of a well past the top, which is more than its barrier. So no rate is given that way. In HSE06 the path passes a well of at least 1.37 eV, so it is more than one step, and only one of its tops was climbed. In HSE06 the path dips at least 0.48 eV under its start on that side of the top, so the barrier from that dip is higher. In r²SCAN the path from the end has to climb at least 1.32 eV out of a well past the top, which is more than its barrier. So no rate is given that way. In r²SCAN the path passes a well of at least 1.32 eV, so it is more than one step, and only one of its tops was climbed. In r²SCAN the path dips at least 0.35 eV under its start on that side of the top, so the barrier from that dip is higher.", "HSE06": 0.12, "HISS": 0.16, "r²SCAN": 0.12, "r²SCAN+rVV10": 0.12, "RPBE": 0.06}], "agreement": {"margin": 0.05, "all methods": {"on_each_member's_sign": {"agree": 1, "disagree": 0, "too_close_to_tell": 1}, "on_each_pair's_order": {"agree": 0, "disagree": 0, "too_close_to_tell": 1}}, "HISS against HSE06": {"on_each_member's_sign": {"agree": 1, "disagree": 0, "too_close_to_tell": 1}, "on_each_pair's_order": {"agree": 1, "disagree": 0}, "mean_difference": 0.025, "mean_absolute_difference_as_percent_of_the_mean_size": 35.7, "mean_absolute_difference_in_changes_between_members_as_percent_of_their_mean_size": 30.0}, "r²SCAN against HSE06": {"on_each_member's_sign": {"agree": 1, "disagree": 0, "too_close_to_tell": 1}, "on_each_pair's_order": {"agree": 1, "disagree": 0}, "mean_difference": 0.01, "mean_absolute_difference_as_percent_of_the_mean_size": 14.3, "mean_absolute_difference_in_changes_between_members_as_percent_of_their_mean_size": 20.0}, "r²SCAN+rVV10 against HSE06": {"on_each_member's_sign": {"agree": 1, "disagree": 0, "too_close_to_tell": 1}, "on_each_pair's_order": {"agree": 1, "disagree": 0}, "mean_difference": 0.02, "mean_absolute_difference_as_percent_of_the_mean_size": 28.6, "mean_absolute_difference_in_changes_between_members_as_percent_of_their_mean_size": 40.0}, "RPBE against HSE06": {"on_each_member's_sign": {"agree": 1, "disagree": 0, "too_close_to_tell": 1}, "on_each_pair's_order": {"agree": 0, "disagree": 0, "too_close_to_tell": 1}, "mean_difference": -0.035, "mean_absolute_difference_as_percent_of_the_mean_size": 50.0, "mean_absolute_difference_in_changes_between_members_as_percent_of_their_mean_size": 50.0}}}, {"quantity": "the reaction energy, in eV", "methods_and_checks": ["Plane-wave PAW DFT, with waves that fade out about a cutoff of 510 eV and end at 561, the one k-point (¼, ¼, ¼) and 0.01 eV of Gaussian smearing. A learned potential proposed each route, and r²SCAN and HSE06 each relaxed its ends and its elastic band, unless a member's note says otherwise. The other hybrids are single points on HSE06's path, and the other functionals on r²SCAN's. Each member has its own lowest route, so the partner atoms can differ, as well as what the series changes. A route has a start and an end. Each is this route's own local minimum, with the reactants or the products side by side, and their lowest form can lie well under it. Against 10 measured activation energies of H₂'s reaction with dangling bonds and of the H's loss, with zero-point terms, HSE06 was 0.35 eV off on average (16% of their size). That missed our marks, but beat predicting no change between like cases. The others' mean misses were: HISS 0.36 eV (17%), r²SCAN 0.39 eV (18%). At the Si and Ge of a channel, its barriers counted from H₂ in the gas were on average 0.33 eV too low (21%), and its energies to free an H atom 0.48 eV too high (18%). Some of the measured barriers count from H₂ dissolved in the oxide, which could move that first error by 0.1 eV (6%) either way. Those are all in Si, SiGe, SiC or SiO₂, and no other material's, passivant's or step's energy was checked."], "members": [{"member": "one of the stack's own Hf–O bonds, at Hf6–O191, 2.1 Å into the amorphous HfO₂ from interface 1, amorphous HfO₂ under amorphous SiO₂", "note": "In HSE06 the end lies under 0.03 eV below the top, and so is hardly a minimum. The two paths differ in whether Hf6–O191 changes, so some of the functionals' spread may come from that.", "HSE06": 1.15, "HISS": 1.12, "r²SCAN": 1.08, "r²SCAN+rVV10": 1.06, "RPBE": 1.22}, {"member": "one of the stack's own Si–O bonds, at Si134–O83, 1.3 Å into the amorphous SiO₂ from interface 1, amorphous HfO₂ under amorphous SiO₂", "note": "In HSE06 and r²SCAN the program warned that an end may lie above its minimum, which would make the barrier from it too low. In HSE06 the path from the end has to climb at least 1.37 eV out of a well past the top, which is more than its barrier. So no rate is given that way. In HSE06 the path passes a well of at least 1.37 eV, so it is more than one step, and only one of its tops was climbed. In HSE06 the path dips at least 0.48 eV under its start on that side of the top, so the barrier from that dip is higher. In r²SCAN the path from the end has to climb at least 1.32 eV out of a well past the top, which is more than its barrier. So no rate is given that way. In r²SCAN the path passes a well of at least 1.32 eV, so it is more than one step, and only one of its tops was climbed. In r²SCAN the path dips at least 0.35 eV under its start on that side of the top, so the barrier from that dip is higher.", "HSE06": 1.21, "HISS": 1.19, "r²SCAN": 1.19, "r²SCAN+rVV10": 1.17, "RPBE": 1.51}], "agreement": {"margin": 0.05, "all methods": {"on_each_member's_sign": {"agree": 2, "disagree": 0}, "on_each_pair's_order": {"agree": 1, "disagree": 0}}, "HISS against HSE06": {"on_each_member's_sign": {"agree": 2, "disagree": 0}, "on_each_pair's_order": {"agree": 1, "disagree": 0}, "mean_difference": -0.025, "mean_absolute_difference_as_percent_of_the_mean_size": 2.1, "mean_absolute_difference_in_changes_between_members_as_percent_of_their_mean_size": 16.7}, "r²SCAN against HSE06": {"on_each_member's_sign": {"agree": 2, "disagree": 0}, "on_each_pair's_order": {"agree": 1, "disagree": 0}, "mean_difference": -0.045, "mean_absolute_difference_as_percent_of_the_mean_size": 3.8, "mean_absolute_difference_in_changes_between_members_as_percent_of_their_mean_size": 83.3}, "r²SCAN+rVV10 against HSE06": {"on_each_member's_sign": {"agree": 2, "disagree": 0}, "on_each_pair's_order": {"agree": 1, "disagree": 0}, "mean_difference": -0.065, "mean_absolute_difference_as_percent_of_the_mean_size": 5.5, "mean_absolute_difference_in_changes_between_members_as_percent_of_their_mean_size": 83.3}, "RPBE against HSE06": {"on_each_member's_sign": {"agree": 2, "disagree": 0}, "on_each_pair's_order": {"agree": 1, "disagree": 0}, "mean_difference": 0.185, "mean_absolute_difference_as_percent_of_the_mean_size": 15.7, "mean_absolute_difference_in_changes_between_members_as_percent_of_their_mean_size": 383.3}}}, {"quantity": "the top's height over the separated reactants, with the site neutral, any molecule in the gas and any carrier at the band edge of amorphous HfO₂, in eV", "methods_and_checks": ["Plane-wave PAW DFT, with waves that fade out about a cutoff of 510 eV and end at 561, the one k-point (¼, ¼, ¼) and 0.01 eV of Gaussian smearing. A learned potential proposed each route, and r²SCAN and HSE06 each relaxed its ends and its elastic band, unless a member's note says otherwise. The other hybrids are single points on HSE06's path, and the other functionals on r²SCAN's. Each member has its own lowest route, so the partner atoms can differ, as well as what the series changes. A route has a start and an end. Each is this route's own local minimum, with the reactants or the products side by side, and their lowest form can lie well under it. Against 10 measured activation energies of H₂'s reaction with dangling bonds and of the H's loss, with zero-point terms, HSE06 was 0.35 eV off on average (16% of their size). That missed our marks, but beat predicting no change between like cases. The others' mean misses were: HISS 0.36 eV (17%), r²SCAN 0.39 eV (18%). At the Si and Ge of a channel, its barriers counted from H₂ in the gas were on average 0.33 eV too low (21%), and its energies to free an H atom 0.48 eV too high (18%). Some of the measured barriers count from H₂ dissolved in the oxide, which could move that first error by 0.1 eV (6%) either way. Those are all in Si, SiGe, SiC or SiO₂, and no other material's, passivant's or step's energy was checked."], "members": [{"member": "one of the stack's own Hf–O bonds, at Hf6–O191, 2.1 Å into the amorphous HfO₂ from interface 1, amorphous HfO₂ under amorphous SiO₂", "note": "In HSE06 the end lies under 0.03 eV below the top, and so is hardly a minimum. The two paths differ in whether Hf6–O191 changes, so some of the functionals' spread may come from that.", "HSE06": 1.33, "HISS": 1.25, "r²SCAN": 1.02, "r²SCAN+rVV10": 0.8, "RPBE": 1.86}, {"member": "one of the stack's own Si–O bonds, at Si134–O83, 1.3 Å into the amorphous SiO₂ from interface 1, amorphous HfO₂ under amorphous SiO₂", "note": "In HSE06 and r²SCAN the program warned that an end may lie above its minimum, which would make the barrier from it too low. In HSE06 the path from the end has to climb at least 1.37 eV out of a well past the top, which is more than its barrier. So no rate is given that way. In HSE06 the path passes a well of at least 1.37 eV, so it is more than one step, and only one of its tops was climbed. In HSE06 the path dips at least 0.48 eV under its start on that side of the top, so the barrier from that dip is higher. In r²SCAN the path from the end has to climb at least 1.32 eV out of a well past the top, which is more than its barrier. So no rate is given that way. In r²SCAN the path passes a well of at least 1.32 eV, so it is more than one step, and only one of its tops was climbed. In r²SCAN the path dips at least 0.35 eV under its start on that side of the top, so the barrier from that dip is higher.", "HSE06": 1.44, "HISS": 1.44, "r²SCAN": 1.21, "r²SCAN+rVV10": 1.04, "RPBE": 1.94}], "agreement": {"margin": 0.05, "all methods": {"on_each_member's_sign": {"agree": 2, "disagree": 0}, "on_each_pair's_order": {"agree": 1, "disagree": 0}}, "HISS against HSE06": {"on_each_member's_sign": {"agree": 2, "disagree": 0}, "on_each_pair's_order": {"agree": 1, "disagree": 0}, "mean_difference": -0.04, "mean_absolute_difference_as_percent_of_the_mean_size": 2.9, "mean_absolute_difference_in_changes_between_members_as_percent_of_their_mean_size": 72.7}, "r²SCAN against HSE06": {"on_each_member's_sign": {"agree": 2, "disagree": 0}, "on_each_pair's_order": {"agree": 1, "disagree": 0}, "mean_difference": -0.27, "mean_absolute_difference_as_percent_of_the_mean_size": 19.5, "mean_absolute_difference_in_changes_between_members_as_percent_of_their_mean_size": 72.7}, "r²SCAN+rVV10 against HSE06": {"on_each_member's_sign": {"agree": 2, "disagree": 0}, "on_each_pair's_order": {"agree": 1, "disagree": 0}, "mean_difference": -0.465, "mean_absolute_difference_as_percent_of_the_mean_size": 33.6, "mean_absolute_difference_in_changes_between_members_as_percent_of_their_mean_size": 118.2}, "RPBE against HSE06": {"on_each_member's_sign": {"agree": 2, "disagree": 0}, "on_each_pair's_order": {"agree": 1, "disagree": 0}, "mean_difference": 0.515, "mean_absolute_difference_as_percent_of_the_mean_size": 37.2, "mean_absolute_difference_in_changes_between_members_as_percent_of_their_mean_size": 27.3}}}]}